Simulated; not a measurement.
{"formula": "AlVO4", "space_group": "I-4", "property": "band gap under pressure", "method": {"name": "r²SCAN, from cells of slightly less and more volume with the shape and atoms relaxed, at 0 K", "program": "dft", "known_error": "In our tests of r²SCAN on nine mostly stiff crystals without moments, the gap's dE/d ln V was on average 1.0 eV from the measured one and its dE/dP 7 meV per GPa, though a soft crystal's error per GPa can be many times that."}, "notes": ["The remaining notes are on the crystal's structure and ground state.", "In our tests on thirteen oxides of pentavalent V, the gap in r²SCAN was from 13% narrower than the measured one to 30% wider, and more often wider."], "caution": "Some of these results are doubtful; see the notes after them.", "structure": {"cell": {"a": 5.547, "c": 7.937}, "sites": [["Al", "2a", 0, 0, 0], ["V", "2c", 0, 0.5, 0.25], ["O", "8g", 0.0439, 0.2536, 0.1267]], "relaxed_in": "r²SCAN", "starting_structure": "a calculated one from the Alexandria database"}, "values": {"gap_slope_with_pressure_meV_per_GPa": 344, "gap_slope_with_log_volume_eV": -2.1, "least_direct_gap_slope_with_log_volume_eV": -0.71, "hydrostatic_bulk_modulus_GPa": 6.1}, "ground_state": {"method": "r²SCAN", "program": "dft", "energy_above_hull_meV_per_atom": 40, "band_gap_eV": 3.83, "magnetic_order": "none"}, "notes_on_the_results": {"notes": ["With 2% less and more volume (steps of 0.02 in ln V), and the shape and atoms relaxed, the pressure changes by +0.12 and −0.12 GPa, which is a bulk modulus of 6.1 GPa. Each 1% of volume changes a by 0.46% and c by 0.07%.", "The r²SCAN gap changes by +41 meV when squeezed and by −43 meV when stretched, so dE/d ln V is −2.10 eV and dE/dP is 344.2 meV per GPa.", "The least direct gap changes by +15 meV when squeezed and by −13 meV when stretched, so its dE/d ln V is −0.71 eV and its dE/dP is 117.1 meV per GPa.", "A slope of under 1 eV in the volume is within the method's error, so even its sign is unsure.", "The remaining notes are on the crystal's structure and ground state.", "The crystal lies 40 meV per atom above another structure of this formula, one from the Materials Project in space group P-1."]}, "run_times": {"this_property": ["r²SCAN relaxation in a fixed cell, 5 runs (6 atoms, 300 k-points): from 8 s (1 step) to 22 s (5 steps) on 4 vCPUs (AMD EPYC), summing to 88 s.", "r²SCAN single point with band energies, 3 runs (6 atoms, bands at 35 k-points): from 6 s (75 k-points) to 7 s (4×4×4 k-mesh) on 4 vCPUs (AMD EPYC), summing to 20 s.", "Together these used 7.2 vCPU-minutes."]}}